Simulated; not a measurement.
{"formula": "W3MoTe2Se6", "space_group": "P-6m2", "property": "orbital make-up of the electronic states", "method": {"name": "r²SCAN+rVV10, with Löwdin's projections of the states", "program": "our DFT code", "known_error": "In our tests on 61 crystals, our DFT code and VASP agreed within 0.05 eV on a centre and 1 point on a share nine times in ten, but another choice of orbitals often changes a share by 10 to 60% of itself, and typically moves a centre by 0.1 eV, or by 0.3 for an early metal's d and 0.7 for a metal's p."}, "notes": ["Our DFT code projects the states on free atoms' orbitals, made orthogonal by Löwdin's method, and our own script averages over energy, so counts and shares are approximate.", "A shell's centre is the mean energy of the middle 80% of its filled states, over all its element's atoms, and its marks are the means around their 10% and 90% points. Its count includes its share of the bonds, so a formally empty shell has one too.", "Energies are from the valence-band top, and states are counted down to −17 eV. A shell may have gaps between its marks, so its centre is a mean and needn't be a level. Weight in a distant band can pull a mark far out, and the centre too.", "The shares of the highest filled and the lowest empty state are means over any states that are degenerate with them. Those within 0.3 eV can differ, since a flatter band nearby can outweigh that state.", "The rest of the states lies in shells that aren't named, such as most elements' outer s, or in no orbital, as between the atoms. Most metals' empty p shells aren't projected on, so their neighbours' counts and shares take in part of that weight.", "These states are calculated without spin–orbit coupling, which would split Se 4p, Te 5p and W 5d.", "The remaining notes are on the crystal's structure and ground state.", "Without spin–orbit coupling, a narrow gap in r²SCAN+rVV10 of a compound of Sb, Te, Hg or Tl can be too wide as well as too narrow."], "caution": "The crystal's structure or ground state is in some doubt; see the notes after the results.", "values": {"filled_shells": {"W 5d": {"electrons_per_atom": 5.0, "centre_eV": -3.42, "lower_mark_eV": null, "upper_mark_eV": -1.1}, "Mo 4d": {"electrons_per_atom": 5.5, "centre_eV": -2.35, "lower_mark_eV": -6.5, "upper_mark_eV": -0.5}, "Te 5s": {"electrons_per_atom": 1.8, "centre_eV": -11.39, "lower_mark_eV": -12.9, "upper_mark_eV": -6.2}, "Te 5p": {"electrons_per_atom": 4.0, "centre_eV": -3.28, "lower_mark_eV": -5.9, "upper_mark_eV": -0.8}, "Se 4p": {"electrons_per_atom": 4.3, "centre_eV": -4.0, "lower_mark_eV": -6.3, "upper_mark_eV": -1.9}}, "shares_within_0.3_eV_of_the_valence_band_top_percent": {"Te 5p": 49, "Mo 4d": 41, "W 5d": 3, "Se 4p": 1, "the rest": 4}, "shares_within_0.3_eV_of_the_conduction_band_bottom_percent": {"W 5d": 46, "Mo 4d": 21, "Se 4p": 12, "Te 5p": 11, "Te 5s": 1, "the rest": 8}, "shares_of_the_highest_filled_state_percent": {"Te 5p": 90, "Mo 4d": 7, "the rest": 3}, "shares_of_the_lowest_empty_state_percent": {"Mo 4d": 33, "W 5d": 26, "Te 5p": 18, "Se 4p": 14, "Te 5s": 2, "the rest": 7}}, "structure": {"cell": {"a": 3.354, "c": 26.874}, "sites": [["W", "1a", 0, 0, 0], ["W", "2h", "1/3", "2/3", 0.2429], ["Mo", "1b", 0, 0, 0.5], ["Te", "2h", "1/3", "2/3", 0.4305], ["Se", "2g", 0, 0, 0.1816], ["Se", "2g", 0, 0, 0.3042], ["Se", "2h", "1/3", "2/3", 0.0613]], "relaxed_in": "r²SCAN+rVV10", "starting_structure": "a calculated one from the Alexandria database"}, "ground_state": {"method": "r²SCAN+rVV10", "program": "our DFT code", "energy_above_hull_meV_per_atom": 26, "magnetic_order": "none"}, "notes_on_the_results": {"notes": ["Part of W 5d lies far down, among the s bands, which pull its lower mark down to −8.3 eV, so that isn't given as a value.", "The remaining notes are on the crystal's structure and ground state.", "Learned potentials relaxed some other structures of this formula and put them higher, and DFT didn't calculate them, so one may still be lower."]}, "run_times": {"this_property": ["Our DFT code, r²SCAN+rVV10 single point with density of states (12 atoms, 300 k-points, 1,083-point k-mesh for the density of states): 37 s on 16 vCPUs (AMD EPYC)."]}}